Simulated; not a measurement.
{"formula": "CaLa2Ag3", "space_group": "P4/mmm", "property": "orbital make-up of the electronic states", "method": {"name": "r²SCAN, with Löwdin's projections of the states", "program": "our DFT code", "known_error": "In our tests on 61 crystals, our DFT code and VASP agreed within 0.05 eV on a centre and 1 point on a share nine times in ten, but another choice of orbitals often changes a share by 10 to 60% of itself, and typically moves a centre by 0.1 eV, or by 0.3 for an early metal's d and 0.7 for a metal's p."}, "notes": ["Our DFT code projects the states on free atoms' orbitals, made orthogonal by Löwdin's method, and our own script averages over energy, so counts and shares are approximate.", "A shell's centre is the mean energy of the middle 80% of its filled states, over all its element's atoms, and its marks are the means around their 10% and 90% points. Its count includes its share of the bonds, so a formally empty shell has one too.", "Energies are from the Fermi level, and states are counted down to −12 eV, or −17 for La 5d. A shell may have gaps between its marks, so its centre is a mean and needn't be a level. Weight in a distant band can pull a mark far out, and the centre too.", "Densities of states are of both spins, and are converged to about 5%, except beside narrow peaks and in dips. Those at the Fermi level are averaged over about 0.1 eV, so beside a steep edge they take in its tail.", "The rest of the states lies in shells that aren't named, such as most elements' outer s, or in no orbital, as between the atoms. Most metals' empty p shells aren't projected on, so their neighbours' counts and shares take in part of that weight.", "The empty d shell of Ca is projected on for the shares, and not for the counts.", "The d shells of Ca and La are wide enough to take in part of the neighbours' states, so their weight in the filled states and at the Fermi level can be too high.", "The f shell of La is empty in the free atom, so its count is mixed in from other states, and its weight in the filled states and at the Fermi level depends much on the projection."], "structure": {"cell": {"a": 3.749, "c": 11.471}, "sites": [["Ca", "1a", 0, 0, 0], ["La", "2g", 0, 0, 0.3279], ["Ag", "1d", 0.5, 0.5, 0.5], ["Ag", "2h", 0.5, 0.5, 0.1619]], "relaxed_in": "r²SCAN", "starting_structure": "a calculated one from the Alexandria database"}, "values": {"filled_shells": {"La 5d": {"electrons_per_atom": 2.4, "centre_eV": -1.7, "lower_mark_eV": -4.9, "upper_mark_eV": -0.2}, "La 4f": {"electrons_per_atom": 0.1, "centre_eV": -1.53, "lower_mark_eV": -5.1, "upper_mark_eV": -0.1}, "Ag 4d": {"electrons_per_atom": 9.8, "centre_eV": -5.02, "lower_mark_eV": -5.3, "upper_mark_eV": -4.7}}, "states_at_the_fermi_level_per_eV_per_atom": 0.8, "mean_states_per_eV_per_atom_in_ranges_from_the_fermi_level": {"−1.5 to 0 eV": 0.54, "−0.3 to 0 eV": 0.84, "0 to 0.3 eV": 0.83, "0 to 1.5 eV": 1.04}, "shares_at_the_fermi_level_percent": {"La 5d": 55, "Ca 3d": 10, "La 4f": 6, "Ag 4d": 4, "the rest": 26}, "states_at_the_fermi_level_per_eV_per_atom_of_its_element": {"Ca 3d": 0.46, "La 5d": 1.31, "La 4f": 0.13, "Ag 4d": 0.068}}, "ground_state": {"method": "r²SCAN", "program": "our DFT code", "energy_above_hull_meV_per_atom": 23, "magnetic_order": "none"}, "notes_on_the_results": {"notes": ["Within 1.5 eV of the Fermi level the density of states, per eV and atom and averaged over about 0.1 eV, is highest (1.92) at the upper end of that range. Within 1.5 eV of the Fermi level it is lowest (0.11) at the lower end of that range."]}, "run_times": {"this_property": ["Our DFT code, r²SCAN single point with density of states, 2 runs (6 atoms, 300 k-points, 1,944-point k-mesh for the density of states): 44 to 45 s each on 4 vCPUs (AMD EPYC).", "Of these, the runs added for the analysis of the shells (methods run: r²SCAN) used 3.0 vCPU-minutes.", "Of these, the runs added for the analysis of the Fermi level (methods run: r²SCAN) used 2.9 vCPU-minutes.", "A calculation may also rest on runs that weren't added for it."]}}